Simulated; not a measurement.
{"formula": "Li3WF7", "space_group": "R3m", "property": "magnetic ground state among collinear orders", "method": {"name": "r²SCAN+U (U = 3 eV on W)", "program": "dft", "known_error": "On oxides and halides with a U in our tests, it told rightly whether a magnet has a net moment or is an antiferromagnet in 158 of 184, missed measured ordered moments by 0.3 μB on average, and gave an order to 10 of 11 that really have none. Its competing phases and elements may have used any of our builds. Put on one zero, their energies agreed within 0.13 meV per atom in nine of ten, but about one magnetic run in fifty ended in another state."}, "notes": ["The moments are spins alone, and a site's is that within a sphere whose radius is about 0.4 of its atom's shortest bond. That holds only a third to three quarters of a 4d or 5d ion's spin.", "The values with spin–orbit coupling rest on a further run, with no atom moved and the spins started along c. All the others leave it out.", "The gap in r²SCAN+U may be too narrow, but a U on Mo or W can also open a gap in a crystal that is really a metal.", "The magnetic orders were compared without spin–orbit coupling, which is strong on W, and can change which is lowest."], "caution": "Some of these results are doubtful; see the notes after them.", "structure": {"cell": {"a": 7.524, "c": 7.976}, "sites": [["Li", "9b", 0.1399, 0.8601, 0], ["W", "3a", 0, 0, 0.6787], ["F", "3a", 0, 0, 0.9382], ["F", "9b", 0.1515, 0.8485, 0.7588], ["F", "9b", 0.2139, 0.7861, 0.1925]], "relaxed_in": "r²SCAN+U (U = 3 eV on W)", "starting_structure": "a calculated one from the Alexandria database"}, "values": {"magnetic_order": "ferromagnetic", "kind_of_order_is_decided_in_this_method": false, "net_moment_μB_per_formula_unit": 2.0, "magnetisation_T": 0.18, "site_moments_μB": {"W": 0.95}, "with_spin_orbit": {"sizes_of_spin_moments_μB": {"W": 0.94}, "net_spin_moment_μB_per_formula_unit": 1.97}, "without_it_on_the_same_k_points": {"sizes_of_spin_moments_μB": {"W": 0.95}, "net_spin_moment_μB_per_formula_unit": 2.0}, "list_of_orders": [{"order": "parallel spins", "energy_meV_per_magnetic_atom": 0}, {"order": "spins opposed in 1/3 of the W–W pairs at 5.09 Å", "energy_meV_per_magnetic_atom": 0.2}, {"order": "spins opposed in half of the W–W pairs at 5.09 Å", "energy_meV_per_magnetic_atom": 0.3}, {"order": "spins opposed in 2/3 of the W–W pairs at 5.09 Å", "energy_meV_per_magnetic_atom": 0.3}, {"order": "spins opposed in all of the W–W pairs at 5.09 Å", "energy_meV_per_magnetic_atom": 0.5}]}, "ground_state": {"method": "r²SCAN+U", "program": "dft", "energy_above_hull_meV_per_atom": 55}, "notes_on_the_results": {"notes": ["By their coarse meshes of k-points, the list's energies can be several meV off.", "The lowest orders that were compared lie within 1 meV per magnetic atom of each other, so in this method the crystal would order only below about 10 K, if at all, unless other pairs of spins couple more strongly.", "The magnetic order is undecided, since the lowest states are too close to rank with confidence. One of them has opposed spins and no net moment, and the values are for another.", "This is the lowest state found from six collinear starts. The list's distances and energies, per W, are from rougher runs with fewer k-points, on the structure relaxed from parallel spins. With the full k-points, and relaxed only where that promised a gain, the best other state lies 0.2 meV per W higher. The gap depends on the order: in r²SCAN+U and on the same k-points, another state, with opposed spins and no net moment, has a gap that is 0.15 eV wider. In the rougher runs, an opposed order at +0.5 meV per W has a gap in r²SCAN+U that is 0.21 eV wider than parallel spins'. The list leaves out the state without moments, which lies at +2310.", "The electrons with a U may settle in several states, and this is the lowest that a search found in this cell."]}}